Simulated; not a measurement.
{"formula": "AgGaSe2", "space_group": "I-42d", "property": "point defect", "of": {"defect": "Ga on Ag's site"}, "method": {"name": "r²SCAN supercell at one k-point, searched from several starting structures in PBEsol, corrected for its size, and set against HSE06's band edges", "program": "VASP 6.6.1, with our DFT code for the band edges and the permittivity, and pydefect 0.10.1 for the correction", "known_error": "This sort of defect wasn't checked systematically, but donors' levels deeper than 0.1 eV were 0.4 eV from measured ones on average, and anion vacancies' 0.6 eV; formation energies were 0.5 eV off for Schottky and Frenkel pairs, nearly all in halides, and a like calculation of neutral oxygen vacancies was 0.8 eV off."}, "notes": ["Charges from +2 to 0 were calculated, in a supercell of 48 atoms whose images lie 11.0 Å apart. There, at one mean-value k-point, away from Γ, VASP relaxed ten defect structures with PBEsol, and then, with r²SCAN, the best at each charge that the defect held. A relaxation stops, often at its first step in the second functional, once it is predicted to gain under 4 meV more in the first or 8 meV in the second, and that gain is counted. One that runs out of steps may have up to 50 meV left. The size correction (after Kumagai and Oba) uses a static permittivity of 10.6.", "The remaining notes are on the crystal's structure and ground state.", "r²SCAN puts Cu's and Ag's filled d levels too high, so such a compound's gap is typically 0.6 to 1.1 eV too narrow, and can close."], "caution": "Some of these results are doubtful; see the notes after them.", "values": {"host_band_gap_eV": 1.4, "stable_charges": [2, 1, 0], "further_charges_may_be_stable": true, "transition_levels": [{"charges": "+2/+1", "above_valence_band_eV": 0.97, "below_conduction_band_eV": 0.43}, {"charges": "+1/0", "above_valence_band_eV": 1.09, "below_conduction_band_eV": 0.31}], "formation_energy_with_fermi_level_at_valence_band_top_eV": {"+2": -0.56, "+1": 0.41, "0": 1.5}, "formation_energy_with_fermi_level_in_mid_gap_eV": 0.83, "growth_for_these_energies": {"favours_the_defect": "most", "chemical_potentials_from_elements_at_0_K_eV": {"Ga": -0.6, "Ag": 0.0}, "in_equilibrium_with": ["solid GaSe from the Materials Project"]}, "opposite_growth": {"chemical_potentials_from_elements_at_0_K_eV": {"Ga": -1.9, "Ag": -0.2}, "in_equilibrium_with": ["solid Ag₉GaSe₆ from the Materials Project", "solid AgSe₂ (structure by analogy)"], "adds_to_formation_energy_eV": 1.1}, "unpaired_electrons": {"+2": 0, "+1": 1, "0": 0}, "capture_of_a_carrier": {"charge_before": 1, "captures": "hole", "zero_phonon_line_eV": 0.97, "relaxation_energy_eV": 0.42, "mean_phonon_energy_meV": 18, "huang_rhys_factor": 22.6, "classical_barrier_to_nonradiative_capture_eV": 0.18, "emission_peak_if_radiative_eV": 0.56, "emission_width_at_300_K_eV": 0.35}}, "structure": {"cell": {"a": 6.016, "c": 10.995}, "sites": [["Ag", "4a", 0, 0, 0], ["Ga", "4b", 0, 0, 0.5], ["Se", "8d", 0.2823, 0.25, 0.125]], "relaxed_in": "r²SCAN", "starting_structure": "a measured one from the Crystallography Open Database"}, "ground_state": {"method": "r²SCAN", "program": "our DFT code", "energy_above_hull_meV_per_atom": 0, "magnetic_order": "none"}, "notes_on_the_results": {"notes": ["Aligned by the mean electrostatic potential, HSE06's valence-band top lies 0.36 eV below r²SCAN's, and its conduction-band bottom 0.23 eV above r²SCAN's, whose gap is 0.81 eV with the supercell's settings. Unless it is said below, a deep level stays put while those edges move, so its depth changes by that edge's shift.", "At a charge of +2, it has 4 Se at 2.48 Å, where Ag had 4 Se at 2.65 Å. At a charge of +1, with one unpaired electron and 33% of the atoms' spin on one Ga, it has 4 Se at 2.63 Å, where Ag had 4 Se at 2.65 Å. At a charge of 0, it has 4 Se at 2.70 to 3.27 Å and 1 Ag at 3.11 Å, where Ag had 4 Se at 2.65 Å, and lies 0.9 Å off the site.", "At a charge of +1 the defect can capture a hole from the valence-band top, which frees 0.97 eV. The atoms then move, by 3.9 amu^½ Å in mass-weighted distance, and give 0.42 eV to phonons, so the emission peaks at 0.56 eV. Of that relaxation, 0.05 eV is the correction for the cell's size, mostly for the ions' polarisation beyond it. The motion and its forces are only those within the cell. By the forces that set off that motion, the phonons' mean energy is 18 meV, and so the Huang–Rhys factor is 23. That makes the band 0.21 eV wide at half its height in the cold, and 0.35 eV at 300 K. The two states' parabolas cross 0.18 eV up, which is the classical barrier to capture without light. Any error in HSE06's gap passes into these energies. Stiff modes rule the phonons' mean energy, so the Huang–Rhys factor is a lower bound. In our tests in GaN, this method's emission peaks were 0.15 to 0.9 eV too low.", "No run was made at a negative charge, since the search stops where PBEsol shows no level of the defect's own for more electrons, so such a state isn't ruled out.", "With the Fermi level less than 0.28 eV above the valence-band top its energy is below zero, so it would form until it had pushed the Fermi level back.", "The charge +1 is stable by only 0.06 eV, which is within this method's error, so it may not be stable at all. Places off the site weren't searched at a charge of +2, and so small an ion may lie lower at one. Only the nearest neighbours are listed, so longer bonds may be left out."]}, "run_times": {"this_property": ["Our DFT code, r²SCAN single point (8 atoms, 75 k-points): 5 s on 4 vCPUs (Intel Xeon 6975P-C).", "Our DFT code, HSE06 single point with band energies (8 atoms, 75 k-points, bands at 2 k-points): 47 s on 16 vCPUs (AMD EPYC).", "Our DFT code, r²SCAN single point with band energies (8 atoms, 5×5×5 k-mesh, bands at 4 k-points): 12 s on 4 vCPUs (AMD EPYC).", "Our DFT code, r²SCAN DFPT Γ-point phonons, permittivity and Born charges with their ground state (8 atoms, 5×5×5 k-mesh, 5×5×5 k-mesh for the density and further k-points of its own for the field's response): 45 s on 16 vCPUs (AMD EPYC).", "pydefect, finite-size charge corrections, 16 runs: 2 to 3 s each on 4 vCPUs (AMD EPYC), summing to 36 s.", "Its runs, timed or not, include those on the perfect crystal, and any on an element, but not those behind its hull of competing phases."]}}